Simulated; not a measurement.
{"formula": "C14H12F2N4S2", "space_group": "P-1", "property": "refractive index and optical absorption", "method": {"name": "r²SCAN+rVV10 by independent particles, moved to HSE06's gap, without excitons, local fields, phonons or spin–orbit coupling", "program": "dft", "known_error": "In our tests on three crystals of molecules or rare-gas atoms the refractive index was 6 to 9% too high, partly because their relaxed cells are denser than the measured ones."}, "notes": ["Local fields, which are strong in a molecule or a molecular ion, would lower the index most along its bonds, and can halve the birefringence.", "The onsets rest on HSE06's gap, which is too narrow in such crystals, and leave out excitons, which lower a real edge and so take back much of that error, or reverse it. In our two tests, that gap lay 0.3 and 0.4 eV above the measured edge of absorption.", "Coordinates of k are in the reciprocal axes of the conventional cell.", "The remaining notes are on the crystal's structure and ground state.", "In a crystal of molecules, the gap in r²SCAN+rVV10 was typically 35 to 45% narrower than by G₀W₀ in our tests."], "structure": {"cell": {"a": 7.938, "b": 8.109, "c": 11.186, "alpha": 104.41, "beta": 93.52, "gamma": 98.32}, "sites": [["C", "2i", 0.0019, 0.2281, 0.0689], ["C", "2i", 0.0392, 0.2434, 0.9518], ["C", "2i", 0.0388, 0.8586, 0.601], ["C", "2i", 0.0681, 0.6878, 0.1193], ["C", "2i", 0.0747, 0.2568, 0.4939], ["C", "2i", 0.1461, 0.7199, 0.8845], ["C", "2i", 0.1585, 0.6485, 0.4155], ["C", "2i", 0.1729, 0.0449, 0.7583], ["C", "2i", 0.215, 0.6397, 0.0723], ["C", "2i", 0.2132, 0.8578, 0.5884], ["C", "2i", 0.2554, 0.6573, 0.9564], ["C", "2i", 0.3756, 0.4232, 0.6306], ["C", "2i", 0.4375, 0.0628, 0.1995], ["C", "2i", 0.4836, 0.0321, 0.7158], ["H", "2i", 0.0358, 0.6699, 0.2084], ["H", "2i", 0.0862, 0.1757, 0.1241], ["H", "2i", 0.1766, 0.7261, 0.7925], ["H", "2i", 0.2024, 0.5579, 0.3397], ["H", "2i", 0.2988, 0.0228, 0.1875], ["H", "2i", 0.3246, 0.387, 0.7103], ["H", "2i", 0.3438, 0.5476, 0.6255], ["H", "2i", 0.4648, 0.202, 0.2401], ["H", "2i", 0.4642, 0.993, 0.3737], ["H", "2i", 0.4858, 0.0344, 0.1085], ["H", "2i", 0.5136, 0.4284, 0.6362], ["H", "2i", 0.4915, 0.8285, 0.244], ["N", "2i", 0.0114, 0.3619, 0.5862], ["N", "2i", 0.0157, 0.9764, 0.7082], ["N", "2i", 0.2799, 0.7554, 0.4978], ["N", "2i", 0.2984, 0.9806, 0.6895], ["S", "2i", 0.2373, 0.194, 0.9015], ["S", "2i", 0.2939, 0.2616, 0.4895], ["F", "2i", 0.3205, 0.5693, 0.1364], ["F", "2i", 0.4008, 0.6105, 0.9159]], "relaxed_in": "r²SCAN+rVV10", "starting_structure": "a measured one from the Crystallography Open Database"}, "values": {"refractive_index_at_long_wavelengths": 1.85, "electronic_permittivity": 3.42, "refractive_index_at_589_nm": 1.92, "refractive_index_at_589_nm_by_polarisation": {"at 24° from b": 1.66, "at 38° from c": 2.03, "at 6° from a": 2.04}, "birefringence_at_long_wavelengths": 0.329, "birefringence_at_589_nm": 0.376, "abbe_number": 16, "onset_of_direct_absorption_at_1_per_μm_eV": 3.84, "onset_above_band_gap_eV": 0.03, "onset_of_direct_absorption_at_10_per_μm_eV": 3.93, "direct_absorption_at_589_nm_per_μm": 0, "efficiency_of_an_ideal_solar_cell_0.5_μm_thick_by_direct_absorption_percent": 0.2}, "ground_state": {"method": "r²SCAN+rVV10", "program": "dft", "energy_above_hull_meV_per_atom": 281, "magnetic_order": "none"}, "notes_on_the_results": {"notes": ["Every transition is moved up by 0.71 eV, which makes the least direct gap 3.83 eV, as in HSE06. The band gap in HSE06 is 3.81 eV, and without phonons nothing is absorbed between the two.", "The transition across r²SCAN+rVV10's least direct gap, at the zone-boundary point k = (0.5, 0, −0.5), is forbidden or nearly so: its Kane energy 2|p|²/m is under 0.01 eV. The first transition at that point whose mean Kane energy is 1 eV or more lies 0.12 eV higher. But absorption is strong just above that gap, so the transition across the least direct gap doesn't describe the edge.", "Some polarisation reaches 1 per μm at 3.83 eV, and at 4.65 eV all of them do, a spread of 0.82 eV. The first polarisation lies at 49° from c and the last at 27° from c, 64° apart.", "Up to 11 eV, the mean ε₂, smoothed by 0.1 eV, has 6 peaks, of which the lowest in energy and the most prominent are 4.1 at 4.1 eV, 3.3 at 4.9 eV, 3.0 at 5.7 eV and 2.4 at 9.1 eV."]}, "run_times": {"this_property": ["HSE06 single point with band energies (68 atoms, 12 k-points, bands at 6 k-points): 62 s on 32 vCPUs (Intel Xeon).", "r²SCAN+rVV10 single point with independent-particle optics (68 atoms, 30 k-points, 279 bands, k·p interpolation between the k-points): 1.9 min on 16 vCPUs (Intel Xeon).", "r²SCAN+rVV10 single point with independent-particle optics (68 atoms, 30 k-points, 1 k-point for the optics, 96 empty bands): 64 s on 16 vCPUs (Intel Xeon).", "Together these used 81 vCPU-minutes."]}}